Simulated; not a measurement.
{"material": "amorphous Ge₃₇Sb₂₅S₃₈", "family": "selector and phase-change alloys", "design": {"base": "Ge", "second": "Sb", "second_percent": 25, "third": "S", "third_percent": 38, "fourth": null, "fourth_percent": 0}, "nominal_atomic_percent": {"Ge": 37.0, "S": 38.0, "Sb": 25.0}, "method": "One cell of this glass, which learned potentials quenched from the melt and DFT then relaxed. One cell's values scatter about the glass's. The melts were cooled under a load, which was chosen to bring six trial glasses near their measured densities. So fast a quench leaves more disorder than a real glass has, and the composition may really crystallise or unmix. VASP then calculated the cells in r²SCAN+rVV10 at one k-point, without spin. A cell counts as relaxed if no force is over 0.15 eV/Å. A learned potential proposes how the ions follow a strain or a field, and directions in which it slides are pinned. That can leave one cell's modulus a fifth too high. The moduli are Voigt's averages, an upper bound. Neighbours are counted within 0.4 Å of the sum of their covalent radii but not across four-membered rings, and their means are over the atoms. The mean bond length averages each kind of bond's median. The formation energy is from the elements' crystals and molecules, whose runs had their own cutoff and k-meshes, with no correction. The electrons' responses are plain r²SCAN's. The spectrum is of independent electrons on a finer mesh, with the empty bands raised by HSE06's shift. Tauc's line is fitted where α is 100,000 to 400,000 per cm. The index is at 1550 nm, from that spectrum alone. The index leaves out the defects' absorption, below the Tauc gap or under 0.25 eV in r²SCAN. A nearly gapless cell's index can be a fifth from the others'.", "check_against_measurements": {"summary": "Against measurements on chalcogenide films and glasses, this method's mean error, and its root-mean-square error in a change, were: density 3% low and 4% (32 cases, and 1 with no value); Young's modulus 14% low and 20% (32 cases); index 7% high and 11% (18 cases); dielectric constant κ 4% high and 24% (8 cases, and 2 with no value); Tauc gap 22% low and 29% (27 cases). Over amorphous materials of all sorts, they were 1% high and 2% for 50 bond lengths, and 1% high and 13% for 53 coordination numbers. Between like materials the Tauc gap did no better than predicting no change. There were too few cases to judge dielectric constant κ. No formation energy or thermal conductivity was compared.", "properties": {"density": {"bar": "met", "least_change_taken_as_resolved": "10%"}, "Young's modulus": {"bar": "missed, with an error in a change of 20%, against a bar of 13% and 44% for predicting no change", "least_change_taken_as_resolved": "22%"}, "refractive index": {"bar": "missed, with an error in a change of 11%, against a bar of 3.5% and 22% for predicting no change", "least_change_taken_as_resolved": "13%"}, "mean bond length": {"bar": "missed, with an error in a change of 2.7% among films, against a bar of 2% and 22% for predicting no change", "least_change_taken_as_resolved": "4%"}, "mean coordination number": {"bar": "missed, with an error in a change of 13% (15% among films), against a bar of 10% and 69% for predicting no change", "least_change_taken_as_resolved": "17%"}}, "failed": {"Tauc gap, between like materials": "an error in a change of 29%, against a bar of 9% and 24% for predicting no change"}}, "atoms_in_the_cell": {"Ge": 36, "S": 37, "Sb": 24}, "density_g_per_cm3": 4.371, "youngs_modulus_gpa": 31.744, "mean_coordination": 3.01, "mean_bond_length_angstrom": 2.493, "formation_energy_ev_per_atom": -0.085, "bulk_modulus_gpa": 25.089, "shear_modulus_gpa": 12.312, "failures": [], "structure_from_the_learned_potential": {"cubic_cell_side_angstrom": 13.632, "positions_angstrom": {"Ge": [[9.577, 11.875, 1.851], [0.715, 0.835, 7.55], [13.201, 2.682, 6.351], [12.936, 10.978, 0.107], [13.381, 0.05, 9.784], [3.987, 5.09, 4.534], [2.841, 12.622, 1.604], [12.33, 1.631, 4.334], [5.27, 2.445, 11.308], [7.582, 10.392, 10.76], [6.5, 4.493, 10.564], [9.176, 12.785, 4.206], [9.355, 3.941, 4.639], [6.196, 11.534, 1.562], [12.092, 6.411, 0.01], [9.698, 5.525, 13.3], [0.452, 10.064, 6.2], [10.113, 10.099, 6.36], [9.916, 1.478, 4.823], [11.478, 10.26, 2.921], [3.838, 11.369, 10.113], [4.032, 6.22, 0.988], [1.007, 9.872, 10.003], [7.038, 8.191, 9.75], [1.135, 0.789, 12.418], [4.03, 9.782, 7.012], [5.804, 8.199, 7.596], [2.79, 2.354, 11.035], [0.737, 2.672, 0.497], [11.045, 3.087, 7.483], [6.555, 10.297, 4.818], [0.653, 5.685, 11.494], [12.041, 7.586, 5.183], [10.878, 11.073, 10.148], [11.39, 0.732, 12.904], [2.4, 7.927, 3.586]], "S": [[2.024, 10.55, 1.819], [10.252, 4.954, 6.439], [13.078, 4.173, 12.815], [7.271, 8.462, 5.911], [0.033, 9.067, 4.149], [11.865, 9.061, 1.011], [3.303, 9.214, 10.338], [4.324, 10.287, 4.871], [11.066, 13.612, 1.495], [2.731, 4.517, 11.711], [9.59, 1.45, 7.059], [3.214, 13.472, 13.21], [10.174, 8.837, 4.242], [7.103, 9.843, 2.714], [7.366, 12.253, 5.541], [6.625, 3.821, 1.104], [12.247, 9.128, 7.177], [0.41, 9.358, 12.301], [2.073, 8.679, 7.052], [4.839, 6.636, 3.15], [4.33, 11.784, 7.962], [11.18, 11.996, 12.215], [4.756, 12.772, 2.756], [10.979, 12.122, 5.474], [7.74, 12.921, 0.834], [8.855, 11.619, 9.358], [12.235, 12.07, 8.667], [1.742, 5.611, 4.304], [9.296, 1.69, 12.466], [1.696, 12.141, 10.443], [9.681, 5.455, 2.987], [1.762, 7.134, 1.35], [7.116, 4.159, 4.781], [1.5, 0.469, 2.519], [5.33, 10.43, 13.467], [6.236, 0.906, 9.928], [13.141, 4.886, 9.472]], "Sb": [[2.357, 5.218, 8.495], [9.035, 9.569, 12.862], [0.366, 5.297, 6.445], [3.823, 2.532, 3.881], [4.705, 5.832, 7.022], [6.85, 4.198, 7.924], [7.642, 7.175, 0.107], [9.22, 4.852, 10.789], [12.235, 2.944, 2.051], [11.008, 8.53, 11.032], [3.191, 3.577, 1.233], [9.281, 3.133, 0.885], [2.802, 2.356, 8.368], [5.54, 1.639, 7.673], [11.482, 3.153, 10.089], [5.849, 12.191, 11.725], [2.578, 9.078, 13.49], [13.21, 12.82, 3.724], [12.134, 5.732, 2.688], [6.625, 2.38, 3.167], [5.716, 6.811, 11.592], [9.395, 7.182, 9.051], [5.234, 1.744, 0.252], [1.551, 12.536, 5.8]]}}, "structure_relaxed_by_dft": {"cubic_cell_side_angstrom": 13.669, "positions_angstrom": {"Ge": [[9.571, 11.856, 1.91], [0.704, 0.96, 7.51], [13.274, 2.741, 6.22], [13.072, 11.301, 0.196], [13.254, 0.588, 9.73], [3.948, 5.107, 4.48], [2.857, 12.591, 1.528], [12.342, 1.667, 4.233], [5.198, 2.412, 11.356], [7.709, 10.374, 10.834], [6.344, 4.569, 10.727], [9.257, 12.762, 4.289], [9.345, 3.976, 4.709], [6.202, 11.606, 1.677], [11.788, 6.422, 13.58], [9.452, 5.438, 13.249], [0.438, 10.224, 6.288], [10.166, 10.241, 6.46], [9.915, 1.496, 4.776], [11.559, 10.413, 3.034], [4.161, 11.469, 10.192], [3.965, 5.891, 0.852], [1.182, 10.257, 9.943], [7.01, 8.184, 9.883], [1.164, 0.327, 11.823], [4.101, 9.845, 7.117], [5.843, 8.248, 7.697], [2.762, 2.19, 10.932], [0.357, 2.557, 0.089], [11.138, 2.981, 7.471], [6.594, 10.306, 4.904], [0.603, 5.568, 11.295], [12.05, 7.726, 5.271], [11.033, 11.098, 10.311], [11.417, 0.674, 13.06], [2.451, 7.894, 3.395]], "S": [[2.03, 10.528, 1.817], [10.296, 4.919, 6.527], [12.831, 4.409, 12.746], [7.342, 8.495, 6.014], [0.046, 9.235, 4.262], [12.149, 9.339, 1.117], [3.442, 9.364, 10.366], [4.361, 10.229, 4.938], [11.128, 13.57, 1.583], [2.533, 4.265, 11.824], [9.573, 1.452, 7.023], [3.4, 13.222, 13.174], [10.218, 8.913, 4.303], [7.109, 9.881, 2.788], [7.421, 12.266, 5.617], [6.511, 3.718, 1.214], [12.311, 9.295, 7.335], [0.477, 9.759, 12.251], [2.064, 8.884, 7.203], [4.755, 6.573, 2.983], [4.777, 11.788, 8.022], [11.092, 11.989, 12.414], [4.669, 12.779, 2.847], [11.064, 12.242, 5.65], [7.719, 13.064, 1.02], [9.003, 11.587, 9.428], [12.455, 12.238, 8.96], [1.691, 5.634, 4.264], [9.324, 1.604, 12.666], [2.144, 12.527, 10.048], [9.586, 5.505, 3.057], [1.767, 7.111, 1.151], [7.084, 4.156, 4.839], [1.392, 0.409, 2.276], [5.513, 10.438, 13.563], [6.27, 0.926, 9.969], [13.46, 4.328, 9.4]], "Sb": [[2.443, 5.165, 8.413], [9.097, 9.426, 12.928], [0.369, 5.354, 6.441], [3.748, 2.53, 3.932], [4.734, 5.886, 6.953], [6.799, 4.318, 8.068], [7.467, 7.164, 0.098], [9.042, 4.587, 10.773], [12.191, 3.042, 1.98], [11.086, 8.421, 11.107], [2.938, 3.347, 1.244], [9.241, 3.125, 0.983], [2.917, 2.345, 8.252], [5.687, 1.663, 7.681], [11.623, 2.783, 10.064], [6.089, 12.22, 11.884], [2.565, 9.166, 13.457], [13.343, 12.887, 3.724], [12.014, 5.809, 2.636], [6.591, 2.324, 3.29], [5.49, 6.918, 11.663], [9.328, 7.047, 9.21], [5.141, 1.655, 0.276], [1.585, 12.673, 5.891]]}}, "run_times": ["melt and quench on a learned NEP in LAMMPS, and an anneal on PET-MAD-S 1.6, 6 runs (97 to 103 atoms): 1,121 to 1,235 s each on 4 vCPUs (AMD EPYC).", "r²SCAN+rVV10 relaxation in VASP, 6 runs (97 to 103 atoms): 588 to 1,384 s each on 16 vCPUs (AMD EPYC, Intel Xeon).", "r²SCAN response to a field in VASP, 4 runs (97 to 103 atoms): 2,243 to 3,527 s each on 16 vCPUs (AMD EPYC).", "r²SCAN+rVV10 force constants in VASP, 4 runs (97 to 103 atoms): 577 to 701 s each on 16 vCPUs (AMD EPYC).", "r²SCAN+rVV10 elastic constants in VASP, 6 runs (97 to 103 atoms): 634 to 1,469 s each on 16 vCPUs (AMD EPYC, Intel Xeon).", "HSE06 levels in VASP, 4 runs (97 to 103 atoms): 143 to 209 s each on 16 vCPUs (AMD EPYC).", "r²SCAN optical spectrum in VASP, 4 runs (97 to 103 atoms): 408 to 623 s each on 16 vCPUs (AMD EPYC)."]}